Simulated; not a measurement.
{"film": "amorphous In–Ga–Zn oxide (In:Ga:Zn = 3:1:1)", "defect": "an added water molecule", "series": "Water molecules in amorphous In–Ga–Zn oxide (In:Ga:Zn = 3:1:1), from site to site", "method": "Plane-wave PAW DFT in our DFT code, at the one k-point (¼, ¼, ¼) and at the film's own fixed lattice. r²SCAN found the structures, with the middle of a smooth cutoff at 330 eV in the searches and then at 540 eV. HSE06, DD-PBE0 and HISS are single points at those structures, at 510 eV. DD-PBE0 has 1/ε∞ = 0.26 of exact exchange, by the film's calculated ε∞, and HISS is a double range-separated hybrid. An even number of electrons was relaxed without spin, and then tested for a lower magnetic state in r²SCAN, but not in the hybrids. \"HSE06, relaxed\" is no single point, but has each structure converged again in HSE06. At each charge DFT relaxed starting structures about the site. Where a first round of those gave a form of the wanted sort, with an even number of electrons, a learned potential proposed more. The lowest form of that sort was taken, which needn't be the lowest in the cell. Where hops were searched, it then settled, step by step, into any lower minimum that it reaches with its charge kept, either over less than 0.2 eV or, if that minimum is no hop away, by a way no higher than its lowest hop. The film wasn't annealed about it. Only the neutral molecule was searched, whole or split into two hydroxyls. For those, each H in turn was also tried on every O within 6 Å of the chosen one, so they needn't be neighbours. The first starts lay within about 3.5 Å of the chosen O, and were followed wherever they relaxed to. No dispersion correction was added, which would lower a molecule's energy in the film. Its turning and rattling are treated as harmonic vibrations, which is crude in a wide void. A formation energy counts from the free molecule at rest. The edges are from a 2×2×2 mesh through Γ. Electrons that spread over more than a quarter of the atoms are the band's, and give no value. Atoms' charges and spins, lengths and harmonic wavenumbers are r²SCAN's, the last with all but the defect's own atoms held. A free energy adds the ideal gases, those atoms' modes and an O₂'s spin states, less the chosen O's three modes for each O of the film that those atoms include or replace, and no other change in the film's vibrations or edges. To see whether the glass itself had relaxed, each of r²SCAN's forms was undone and relaxed, which can miss a gain. A form one hop away wasn't, and may include one. It's the end of a hop that was recorded, and others may end lower. In, Ga and Zn count as bonded to O, F or N within 2.65, 2.35 and 2.5 Å, and to Cl within 0.35 more. Two anions are bonded within 2.1 Å, or 2.3 with Cl. A metal's count of O leaves out an added O₂. Its bond to O is broken or made if it passes that length by 0.15 Å on both sides. Coordinates are in Å from the middle of the defect's anions, or from the O that has most of a lone hole, as are a form's distances to the chosen site and to other forms. The film's change leaves out any atom that is added or taken out, with its bonds.", "film's_making": "The film is modelled by 8 cubic, periodic and stoichiometric cells of 168 atoms, with no surface and no hydrogen of their own. A learned potential cooled each from a melt, at 10 K/ps from 1,900 to 700 K, at no pressure. r²SCAN relaxed the cells to zero pressure, though a cube keeps a shear stress of about 1 GPa, and aged them: it put a vacancy (neutral, and +2) or a proton at each O, or a hydride beside each metal atom, relaxed, undid that and relaxed again, and kept any form that was over 0.04 eV lower with no O–O or metal–metal bond. A wider search can still find lower ones. A sputtered or ALD film isn't made so, and its structure may differ.", "known_errors": "At 30 sites of ten such defects in three compositions, r²SCAN's search was repeated with up to twice the starts and other random shakes. Of their 55 forms, 51 kept their energy within 0.05 eV. The other four differed by 0.3 to 0.5 eV (20 to 35% of r²SCAN's mean gap), two each way, so a search can miss a lower form. In cells four times as large, relaxed again in r²SCAN at the lower cutoff and with no new search, 55 formation energies moved by 0.13 eV, and 39 levels by 0.12 (root mean squares; both about 9% of that gap). Those of charged added O, of two holes and of two trapped electrons moved by up to 0.5. At the same structures, 16 r²SCAN levels differed in VASP by 0.04 eV, and 47 formation energies by 0.08 (root mean squares; 3 and 6% of that gap).", "lab_check": "No energy or level of this defect in an amorphous film was compared with a measurement, so those and their trends with composition are unchecked. In crystals, the enthalpies of making Zn(OH)₂, GaOOH and In(OH)₃ from their metals' oxides and water vapour were compared with measured ones, at 298 K and with r²SCAN's harmonic modes. HSE06's were 20% off (0.14 eV for each H₂O; a root mean square), within our bar of 0.2 eV, DD-PBE0's 19%, HISS's 18% and r²SCAN's 6%. HSE06's changes between metals were off by 97% of the measured changes (0.2 eV), which misses our bar of 50%, mostly as it binds GaOOH's water too weakly. The other hybrids' were about as far off, and r²SCAN's by 25%.", "cell": {"atoms": "In42 Ga14 Zn14 O98", "side_Å": 13.01, "film's_density_g/cm³": 6.27}, "site": "cell 4, site 103, an O that was chosen beside its cell's widest void", "cell's_gap_eV": {"r²SCAN": 1.3, "HSE06": 2.39, "DD-PBE0": 3.17, "HISS": 3.3, "HSE06, relaxed": 2.48}, "charges": [{"charge": "0", "starting_structures": "169", "it_is": "two hydroxyls", "its_anions": [{"atom": "O", "its_metals_(and_how_many_O_each_has)": "Zn at 2.04 Å (5 O), Zn at 2.08 Å (5 O), Zn at 2.12 Å (5 O)", "Bader_charge_e": -1.25}, {"atom": "O", "its_metals_(and_how_many_O_each_has)": "Ga at 2.10 Å (5 O), In at 2.12 Å (5 O), Zn at 2.12 Å (5 O)", "Bader_charge_e": -1.28}], "hydrogen": [{"nearest_O_Å": 0.992, "next_O_Å": 1.79, "between_those_O_Å": 2.72, "nearest_O's_metals": "Ga at 2.10 Å (5 O), In at 2.12 Å (5 O), Zn at 2.12 Å (5 O)", "other_H_Å": 3.986, "Bader_charge_e": 0.63}, {"nearest_O_Å": 0.969, "next_O_Å": 2.19, "between_those_O_Å": 3.13, "nearest_O's_metals": "Zn at 2.04 Å (5 O), Zn at 2.08 Å (5 O), Zn at 2.12 Å (5 O)", "other_H_Å": 3.986, "Bader_charge_e": 0.57}], "from_the_chosen_site_Å": 2.55, "film's_change": {"furthest_move": "O by 1.57 Å", "move_over_0.5_Å": "2 O and 1 Zn", "bonds_broken": "1 In–O and 1 Zn–O", "bonds_made": "1 In–O and 2 Zn–O"}, "its_own_atoms'_wavenumbers_cm⁻¹": [3654, 3219, 1063, 914, 896, 774, 472, 449, 348, 336, 330, 246], "formation_energy_eV": {"r²SCAN": -1.08, "HSE06": -0.79, "DD-PBE0": -0.82, "HISS": -0.95, "HSE06, relaxed": -0.79}, "to_add_for_a_free_energy_eV": {"against": "0.01 bar of H₂O", "100 °C": 0.86}, "lowest_form_of_the_other_sort": {"it_is": "a whole molecule", "its_anions": [{"atom": "O", "its_metals_(and_how_many_O_each_has)": "In at 2.37 Å (6 O)", "Bader_charge_e": -1.26}], "hydrogen": [{"nearest_O_Å": 0.97, "next_O_Å": 2.09, "between_those_O_Å": 2.62, "nearest_O's_metals": "In at 2.37 Å (6 O)", "other_H_Å": 1.598, "Bader_charge_e": 0.62}, {"nearest_O_Å": 1.0, "next_O_Å": 1.65, "between_those_O_Å": 2.63, "nearest_O's_metals": "In at 2.37 Å (6 O)", "other_H_Å": 1.598, "Bader_charge_e": 0.64}], "from_the_chosen_site_Å": 2.87, "film's_change": {"furthest_move": "O by 0.21 Å"}, "atoms_within_3.5_Å_xyz": "O 0.00 0.00 0.00; H 0.76 -0.19 -0.57; H 0.30 0.62 0.73; In -1.02 1.64 -1.37; O 0.74 0.91 -2.34; O 0.63 1.90 1.70; O -1.03 -0.59 2.48; O -2.49 1.32 0.14; Ga -0.68 -2.24 1.61; O 0.69 -2.79 0.58; O -2.11 -2.04 0.43; Ga -2.53 0.15 1.56; In -1.59 -2.02 -1.57; O -1.86 -0.07 -2.45; O 0.24 -1.98 -2.56; Ga 2.42 2.00 1.06; O 3.19 0.39 0.96", "its_own_atoms'_wavenumbers_cm⁻¹": [3679, 3025, 1627, 845, 678, 490, 260, 257, 193], "formation_energy_eV": {"r²SCAN": -0.6, "HSE06": -0.29, "DD-PBE0": -0.32, "HISS": -0.43, "HSE06, relaxed": -0.29}, "to_add_for_a_free_energy_eV": {"against": "0.01 bar of H₂O", "100 °C": 0.82}}}], "two_hydroxyls_over_the_whole_molecule_eV": {"r²SCAN": -0.48, "HSE06": -0.5, "DD-PBE0": -0.5, "HISS": -0.51, "HSE06, relaxed": -0.49}, "note_on_the_runs": "A run of rough relaxations has up to four, with the time of all and the steps of the longest.", "run_times": ["rough r²SCAN relaxations of a search, in our DFT code, 46 runs (168 to 171 atoms): 116 to 3,054 s each on 4 vCPUs (AMD EPYC, Intel Xeon).", "relaxations with a learned potential, and not DFT (171 atoms): 7 s on one shared H100.", "r²SCAN relaxation and single point, in our DFT code, 2 runs (171 atoms): 229 to 274 s each on 8 vCPUs (AMD EPYC).", "single points in HSE06, DD-PBE0, HISS, with the search for lower states, in our DFT code, 2 runs (171 atoms): 50 to 60 s each on one H100.", "HSE06 relaxation and single point, in our DFT code, 2 runs (171 atoms): 32 s each on one H100.", "r²SCAN force constants by finite differences, in our DFT code, 3 runs (168 to 171 atoms): 278 to 1,579 s each on 8 vCPUs (AMD EPYC, Intel Xeon).", "the molecule H₂O in each method, with its modes, in our DFT code (3 atoms): 463 s on 8 vCPUs (Intel Xeon).", "rough r²SCAN relaxations of a search, in our DFT code (168 atoms): 7 s on one H200.", "r²SCAN relaxation and single point, in our DFT code (168 atoms): 14 s on one H200.", "single points in HSE06, DD-PBE0, HISS, with the search for lower states, in our DFT code (168 atoms): 46 s on one H200.", "HSE06 relaxation and single point, in our DFT code (168 atoms): 28 s on one H200.", "single points in r²SCAN, HSE06, DD-PBE0, HISS, with the search for lower states, in our DFT code (168 atoms): 146 s on one H200.", "single points in HSE06, with the search for lower states, in our DFT code (168 atoms): 36 s on one H200."]}